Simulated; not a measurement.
{"formula": "RuRh4Al5", "space_group": "P4/mmm", "property": "surface energy and work function", "of": {"face": "(1 0 0)", "terminations": ["RuRh4, with 5 Al at 1.49 Å beneath it as cut", "5 Al, with RuRh4 at 1.49 Å beneath it as cut"]}, "method": {"name": "r²SCAN on a slab", "program": "dft", "known_error": "In our r²SCAN tests, work functions were 0.2 eV too low on average and up to 0.7 (37 faces of 16 crystals), and five elements' mean surface energies within 21% of measurement; compounds' are untested."}, "notes": ["The surface stress is rough: in our test on one face of a metal, it went from 0.8 to 1.9 N/m with the mesh and the thickness.", "The slab's two sides differ, so its energy and stress are their means, and any pair of numbers is in the order of the terminations.", "The slab is bare and stoichiometric. A learned potential (PET-OMat) chose its cut and starting positions, from which r²SCAN relaxed it, with its middle held. A reconstruction may have been missed, and no other thickness was tried."], "structure": {"cell": {"a": 2.981, "c": 14.854}, "sites": [["Ru", "1a", 0, 0, 0], ["Rh", "2g", 0, 0, 0.2012], ["Rh", "2g", 0, 0, 0.4003], ["Al", "1d", 0.5, 0.5, 0.5], ["Al", "2h", 0.5, 0.5, 0.0957], ["Al", "2h", 0.5, 0.5, 0.2981]], "relaxed_in": "r²SCAN", "starting_structure": "a calculated one from the Open Quantum Materials Database", "slab": {"atoms": 40, "thickness_A": 11.9, "surface_cell": {"a": 2.98, "b": 14.85, "gamma": 90.0}}}, "values": {"mean_surface_energy_J_per_m2": 3.11, "work_function_eV": [4.17, 3.68], "mean_tensile_surface_stress_averaged_over_directions_N_per_m": 2.0, "outer_atoms_move_out_from_slab_middle_A": [{"Ru": -0.04, "Rh": -0.14}, {"Al": {"least": -0.12, "greatest": 0.01}}]}, "ground_state": {"method": "r²SCAN", "program": "dft", "energy_above_hull_meV_per_atom": 16, "magnetic_order": "none"}, "notes_on_the_results": {"notes": ["The cut breaks 36.1 Rh–Al (2.55 to 2.63 Å), 11.3 Al–Al (2.98 Å), 9.0 Rh–Rh (2.98 Å), 9.0 Ru–Al (2.54 Å) and 2.3 Ru–Ru (2.98 Å) bonds per nm², for the two new faces together.", "Another cut of this face gives 2.85 J/m², as the mean of its two sides."]}, "run_times": {"this_property": ["The learned potential PET-OMat, first guess at the structure, which DFT may not use (10 atoms): 9 s on 4 vCPUs (AMD EPYC).", "The learned potential PET-OMat, screening and relaxations of candidate slabs, 3 runs (at most 112 atoms): from 19 s (1 face) to 2.2 min (15 faces) on 16 vCPUs, summing to 3.3 min.", "r²SCAN relaxation in a fixed cell, 5 runs (cell with vacuum): from 8 s (10 atoms, 169 k-points, 4 steps) to 58 s (40 atoms, 39 k-points, 5 steps) on 16 vCPUs (AMD EPYC), summing to 2.7 min.", "r²SCAN single point, 8 runs: from 9 s (10 atoms, 1,805 k-points) to 79 s (40 atoms, 76 k-points, cell with vacuum) on 16 vCPUs, summing to 4.8 min.", "r²SCAN single point (10 atoms, 361 k-points, cell with vacuum): 24 s on 4 vCPUs (AMD EPYC).", "Together these used 2.9 vCPU-hours.", "These runs were for 5 cuts of its faces together."]}}